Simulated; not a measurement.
{"formula": "Bi2S3", "space_group": "Pnma", "property": "how the gap and the moments change with volume and pressure", "method": {"name": "a calculation under pressure, starting from the crystal as relaxed in vdW-DF-cx", "program": "VASP 6.6.1", "run_in": "vdW-DF-cx", "as_run": ["VASP calculated the response to pressure, in vdW-DF-cx."], "in_general": "The crystal is held at 2% less and more volume, or 1% if its gap is narrow, with its shape and atoms relaxed, in the ground state's own method and magnetic order. The gap is that method's own, and not a hybrid's. No slope counts where the two sides differ widely, as when another band edge or spin state takes over. Our DFT code or VASP gives each cell's forces, stress, moments and levels. Our DFT code relaxes the atoms, and our own scripts do so for VASP, whose stress they correct for its cutoff. They also choose the cells and take differences."}, "notes": ["These calculations were built for searches that have targets. A number that is said to meet or count for no target, or not to be judged, is one that we don't rely on."], "structure": {"cell": {"a": 11.155, "b": 3.978, "c": 10.97}, "sites": [["Bi", "4c", 0.0049, 0.25, 0.1747], ["Bi", "4c", 0.3337, 0.25, 0.9678], ["S", "4c", 0.0504, 0.25, 0.6295], ["S", "4c", 0.2181, 0.25, 0.3037], ["S", "4c", 0.3772, 0.25, 0.5576]], "relaxed_in": "vdW-DF-cx", "starting_structure": "a measured one from the Crystallography Open Database"}, "values": {"gap's_slope_with_the_logarithm_of_the_volume_in_eV": null, "gap's_slope_with_pressure_in_meV_per_GPa": null, "least_direct_gap's_slope_with_the_logarithm_of_the_volume_in_eV": 2.98, "growth_of_the_moments_for_1%_more_volume_in_%": null, "bulk_modulus_under_hydrostatic_pressure_in_GPa": 41}, "notes_on_the_results": {"notes": ["VASP calculated the response to pressure, in vdW-DF-cx.", "Under pressure: with 2% less and more volume (steps of 0.02 in ln V), and the shape and atoms relaxed, the pressure changes by +0.90 and −0.72 GPa, which is a bulk modulus of 40.5 GPa. Each 1% of volume changes a by 0.49%, b by 0.18% and c by 0.32%.", "The vdW-DF-cx gap changes by −53 meV when squeezed and by +66 meV when stretched. Those make no single slope. The squeezed side alone gives a dE/d ln V of 2.64 eV and the stretched side 3.32, and neither counts for a target.", "The least direct gap changes by −60 meV when squeezed and by +59 meV when stretched, so its dE/d ln V is 2.98 eV and its dE/dP is −73.6 meV per GPa."]}, "run_times": {"this_calculation": ["The learned potential PET-OMat, finite-difference Hessian to precondition DFT's relaxation, 8 runs (20 atoms): 10 to 11 s each on 4 vCPUs (AMD EPYC), summing to 86 s.", "VASP, vdW-DF-cx relaxation in a fixed cell, 8 runs (20 atoms, 90 k-points): from 4.2 min (2 steps) to 11 min (4 steps) on 32 vCPUs, summing to 55 min.", "VASP, vdW-DF-cx single point with band energies, 3 runs (20 atoms, 20 k-points, bands at 27 k-points): 2.2 to 3.9 min each on 32 vCPUs, summing to 9.6 min.", "Together these used 34 vCPU-hours."]}}